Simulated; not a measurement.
{"formula": "Y3SbS2", "space_group": "P-3m1", "property": "orbital make-up of the electronic states", "method": {"name": "r²SCAN, with Löwdin's projections of the states", "program": "our DFT code", "known_error": "In our tests on 61 crystals, our DFT code and VASP agreed within 0.05 eV on a centre and 1 point on a share nine times in ten, but another choice of orbitals often changes a share by 10 to 60% of itself, and typically moves a centre by 0.1 eV, or by 0.3 for an early metal's d and 0.7 for a metal's p."}, "notes": ["Our DFT code projects the states on free atoms' orbitals, made orthogonal by Löwdin's method, and our own script averages over energy, so counts and shares are approximate.", "A shell's centre is the mean energy of the middle 80% of its filled states, over all its element's atoms, and its marks are the means around their 10% and 90% points. Its count includes its share of the bonds, so a formally empty shell has one too.", "Energies are from the Fermi level, and states are counted down to −17 eV. A shell may have gaps between its marks, so its centre is a mean and needn't be a level. Weight in a distant band can pull a mark far out, and the centre too.", "Densities of states are of both spins, and are converged to about 5%, except beside narrow peaks and in dips. Those at the Fermi level are averaged over about 0.1 eV, so beside a steep edge they take in its tail.", "The rest of the states lies in shells that aren't named, such as most elements' outer s, or in no orbital, as between the atoms. Most metals' empty p shells aren't projected on, so their neighbours' counts and shares take in part of that weight.", "The d shell of Y is wide enough to take in part of the neighbours' states, so its weight in the filled states and at the Fermi level can be too high.", "These states are calculated without spin–orbit coupling, which would split Sb 5p."], "values": {"filled_shells": {"Y 4d": {"electrons_per_atom": 2.1, "centre_eV": null, "lower_mark_eV": null, "upper_mark_eV": -0.5}, "Sb 5s": {"electrons_per_atom": 1.5, "centre_eV": -9.81, "lower_mark_eV": -10.4, "upper_mark_eV": -8.8}, "Sb 5p": {"electrons_per_atom": 3.9, "centre_eV": -2.86, "lower_mark_eV": -4.3, "upper_mark_eV": -1.5}, "S 3p": {"electrons_per_atom": 4.7, "centre_eV": -5.47, "lower_mark_eV": -6.4, "upper_mark_eV": -4.5}}, "states_at_the_fermi_level_per_eV_per_atom": 0.34, "mean_states_per_eV_per_atom_in_ranges_from_the_fermi_level": {"−1.5 to 0 eV": 0.26, "−0.3 to 0 eV": 0.29, "0 to 0.3 eV": 0.46, "0 to 1.5 eV": 0.57}, "shares_at_the_fermi_level_percent": {"Y 4d": 82, "S 3p": 6, "Sb 5p": 5, "the rest": 8}, "states_at_the_fermi_level_per_eV_per_atom_of_its_element": {"Y 4d": 0.56, "Sb 5s": 0.005, "Sb 5p": 0.093, "S 3p": 0.059}}, "structure": {"cell": {"a": 4.078, "c": 9.925}, "sites": [["Y", "1a", 0, 0, 0], ["Y", "2d", "1/3", "2/3", 0.3093], ["Sb", "1b", 0, 0, 0.5], ["S", "2d", "1/3", "2/3", 0.8455]], "relaxed_in": "r²SCAN", "starting_structure": "a calculated one from the Open Quantum Materials Database"}, "ground_state": {"method": "r²SCAN", "program": "our DFT code", "energy_above_hull_meV_per_atom": 46, "magnetic_order": "none"}, "notes_on_the_results": {"notes": ["Part of Y 4d lies far down, among the s bands, which pull its lower mark down to −10.1 eV, and can pull its centre too, which comes out at −3.70 eV, so neither is given as a value.", "Within 1.5 eV of the Fermi level the density of states, per eV and atom and averaged over about 0.1 eV, is highest (0.80) at the upper end of that range. Within 1.5 eV of the Fermi level it is lowest (0.22) at −0.80 eV."]}, "run_times": {"this_property": ["Our DFT code, r²SCAN single point with density of states (6 atoms, 400 k-points, 2,527-point k-mesh for the density of states): 10 s on 16 vCPUs (AMD EPYC)."]}}